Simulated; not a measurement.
{"formula": "SrCo2As2", "space_group": "I4/mmm", "property": "surface energy and work function", "of": {"face": "(1 0 3)", "termination": "Co, with As at 0.52 Å beneath it as cut"}, "method": {"name": "r²SCAN on a slab", "program": "dft", "known_error": "In our r²SCAN tests on four faces of Fe and Ni, work functions were 0.25 to 1.0 eV too low, and Fe's mean surface energy matched measurement; other magnets' are untested."}, "notes": ["Those differ slightly, which adds to the error of any difference between the runs, and can by itself fail a check.", "The slab was started in the crystal's magnetic order, and no other was tried at the face.", "The surface stress is rough: in our test on one face of a metal, it went from 0.8 to 1.9 N/m with the mesh and the thickness.", "The moments are sizes, for each element's outermost atoms, however deep those lie. Each is within a sphere whose radius is about 0.4 of its atom's shortest bond, so a change in that bond at the face changes the value by that alone.", "The cut breaks 12.2 Sr–As (3.23 to 3.30 Å), 6.1 Co–As (2.32 Å) and 6.1 Co–Co (2.74 to 2.82 Å) bonds per nm², for the two new faces together.", "The slab is bare and stoichiometric. A learned potential (PET-OMat) chose its cut and starting positions, from which r²SCAN relaxed it. A reconstruction may have been missed, and no other thickness was tried.", "The remaining notes are on the crystal's structure and ground state.", "r²SCAN can give a metal moments that are too large, or that the real one lacks, and can choose the wrong order."], "caution": "The crystal's structure or ground state is in some doubt; see the notes after the results.", "structure": {"cell": {"a": 3.934, "c": 11.779}, "sites": [["Sr", "2a", 0, 0, 0], ["Co", "4d", 0, 0.5, 0.25], ["As", "4e", 0, 0, 0.3543]], "relaxed_in": "r²SCAN", "starting_structure": "a calculated one from the Materials Project", "slab": {"atoms": 40, "thickness_A": 11.1, "surface_cell": {"a": 7.87, "b": 8.61, "gamma": 75.6}}}, "values": {"surface_energy_J_per_m2": 0.73, "work_function_eV": 3.67, "tensile_surface_stress_averaged_over_directions_N_per_m": 0.0, "outer_atoms_move_out_from_slab_middle_A": {"Co": -0.37}, "moment_within_spheres_of_topmost_atoms_μB": {"Co": 1.79}, "their_moment_within_spheres_in_the_crystal_μB": {"Co": 1.07}}, "ground_state": {"method": "r²SCAN", "program": "dft", "energy_above_hull_meV_per_atom": 0, "magnetic_order": "antiferromagnetic"}, "notes_on_the_results": {"notes": ["The remaining notes are on the crystal's structure and ground state.", "In its magnetic order, a distortion strains the crystal by up to 1.5%, which is averaged out in the structure that is given."]}, "run_times": {"this_property": ["The learned potential PET-OMat, first guess at the structure, which DFT may not use (10 atoms): 10 s on 4 vCPUs (AMD EPYC).", "The learned potential PET-OMat, screening and relaxations of candidate slabs, 3 runs (at most 96 atoms): from 45 s (1 face) to 3.5 min (12 faces) on 16 vCPUs (AMD EPYC), summing to 5.3 min.", "r²SCAN relaxation in a fixed cell, 3 runs (spin-polarised, cell with vacuum): from 59 s (20 atoms, 49 k-points, 4 steps) to 5.9 min (40 atoms, 25 k-points, 7 steps) on 16 vCPUs, summing to 9.4 min.", "r²SCAN single point (20 atoms, 100 k-points, spin-polarised, cell with vacuum): 3.4 min on 16 vCPUs (AMD EPYC).", "r²SCAN single point, 5 runs (spin-polarised): from 47 s (10 atoms, 1,200 k-points) to 3.8 min (40 atoms, 49 k-points, cell with vacuum) on 16 vCPUs (AMD EPYC), summing to 9.1 min.", "r²SCAN relaxation in a fixed cell, unfinished (60 atoms, 20 k-points, spin-polarised, cell with vacuum): 6.7 h on 16 vCPUs (AMD EPYC).", "Together these used 115 vCPU-hours.", "These runs were for 4 cuts of its faces together."]}}